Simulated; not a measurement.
{"formula": "YMg14Sn", "space_group": "Amm2", "property": "electric field gradients and quadrupole couplings", "method": {"name": "r²SCAN", "program": "dft", "known_error": "In our tests on 74 crystals, 83 quadrupole couplings of various elements lay typically 10% from the measured ones, and within 25% four times in five, though small ones can be far off."}, "notes": ["Spin–orbit coupling is left out, which can move the gradients at and beside Sn. In our tests it moved some heavy elements' by next to nothing, and Bi's in Bi₂Se₃ by over half."], "caution": "Some of these results are doubtful; see the notes after them.", "structure": {"cell": {"a": 10.387, "b": 6.315, "c": 11.344}, "sites": [["Y", "2a", 0, 0, 0], ["Mg", "2b", 0.5, 0, 0.0033], ["Mg", "2b", 0.5, 0, 0.5016], ["Mg", "4c", 0.2435, 0, 0.341], ["Mg", "4c", 0.2571, 0, 0.8388], ["Mg", "4d", 0, 0.2459, 0.7504], ["Mg", "4e", 0.5, 0.2467, 0.2541], ["Mg", "8f", 0.2569, 0.2484, 0.0916], ["Sn", "2a", 0, 0, 0.5091]], "relaxed_in": "r²SCAN", "starting_structure": "a calculated one from the Alexandria database"}, "values": {"sites": null}, "ground_state": {"method": "r²SCAN", "program": "dft", "energy_above_hull_meV_per_atom": 69, "magnetic_order": "none"}, "notes_on_the_results": {"notes": ["The gradients are for atoms at rest. Vzz is the tensor's principal value of largest size, in 10²¹ V/m², and η its asymmetry. C_Q is the size of eQVzz/h, for ²⁵Mg, which has spin 5/2 and Q = +199 mb (Stone, IAEA, INDC(NDS)-0833, 2021). A site's number counts its element's sites in the structure's order. None is given as a value, since a gradient at Mg didn't settle.", "At Mg1, Vzz = +0.49 along a and η = 0.08, so ²⁵Mg has C_Q = 2.38 MHz and its highest NQR line at 0.713 MHz. A coarser mesh of k-points changes it by 20%.", "The gradient at Mg2 didn't settle, since its Vzz of about +0.35 changes by 0.09 on a coarser mesh of k-points.", "At Mg3, Vzz = +0.171 at 88° to its shortest bond (to Mg) and η = 0.61, so ²⁵Mg has C_Q = 0.824 MHz and its highest NQR line at 0.232 MHz. A coarser mesh of k-points changes it by 13%.", "At Mg4, Vzz = −0.40 towards a neighbouring Y and η = 0.02, so ²⁵Mg has C_Q = 1.91 MHz and its highest NQR line at 0.574 MHz. A coarser mesh of k-points changes it by 6%.", "At Mg5, Vzz = −1.19 at 43° to its shortest bond (to Mg) and η = 0.49, so ²⁵Mg has C_Q = 5.73 MHz and its highest NQR line at 1.65 MHz.", "At Mg6, Vzz = +0.31 at 38° to its shortest bond (to Mg) and η = 0.04, so ²⁵Mg has C_Q = 1.49 MHz and its highest NQR line at 0.447 MHz. A coarser mesh of k-points changes it by 15%.", "At Mg7, Vzz = −0.55 at 50° to its shortest bond (to Mg) and η = 0.46, so ²⁵Mg has C_Q = 2.66 MHz and its highest NQR line at 0.769 MHz. A coarser mesh of k-points changes it by 7%.", "Vzz at other sites: Y +3.12, Sn −19.1.", "At another element's site that isn't called unsure, a coarser mesh of k-points may change the gradient by up to a quarter, or by 0.04 × 10²¹ V/m² where it is small.", "The remaining notes are on the crystal's structure and ground state.", "Learned potentials relaxed some other structures of this formula and put them higher, and DFT didn't calculate them, so one may still be lower."]}, "run_times": {"this_property": ["r²SCAN single point with electric field gradients, 2 runs (16 atoms): 14 s (256 k-points) and 24 s (480 k-points) on 16 vCPUs (AMD EPYC)."]}}